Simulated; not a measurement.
{"formula": "Zr4RhZn", "space_group": "I422", "property": "plasma frequency and Fermi velocity", "method": {"name": "r²SCAN", "program": "The DFT code and BoltzTraP2 26.3.1", "known_error": "In our tests on 28 metals, its plasma frequencies missed the measured ones by 13% in the median and were mostly too high, most of all in the magnets Fe and FeSn, at 1.7 and 2.6 times the measured."}, "notes": ["BoltzTraP2 interpolated the bands from 1183 irreducible k-points. The sums over the Fermi surface are at 300 K, without spin–orbit coupling. The plasma frequency is Drude's, unscreened. All electrons are taken to have one mean free path λ, which isn't calculated. Correlations that make electrons heavier are left out."], "structure": {"cell": {"a": 6.679, "c": 5.309}, "sites": [["Zr", "8j", 0.1596, 0.6596, 0.25], ["Rh", "2a", 0, 0, 0], ["Zn", "2b", 0, 0, 0.5]], "relaxed_in": "r²SCAN", "starting_structure": "a calculated one from the Alexandria database"}, "values": {"plasma_frequency_eV": 2.65, "rms_fermi_velocity_1e5_m_per_s": 2.51, "resistivity_times_mean_free_path_1e-16_ohm_m2": 18.8, "lowest_plasma_frequency_eV": 2.3, "highest_plasma_frequency_eV": 3.24, "resistivity_times_mean_free_path_along_best_axis_1e-16_ohm_m2": 12.7, "resistivity_times_mean_free_path_along_worst_axis_1e-16_ohm_m2": 24.8}, "ground_state": {"method": "r²SCAN", "program": "dft", "energy_above_hull_meV_per_atom": 17, "magnetic_order": "none"}, "notes_on_the_results": {"notes": ["The plasma frequency is 2.30 eV in the ab plane and 3.24 along c, with a root mean square of 2.65. On their own k-mesh, these sums have 0.84 states per eV and atom at the Fermi level.", "The resistivity times λ is 24.8 × 10⁻¹⁶ Ω m² in the ab plane and 12.7 along c, with a harmonic mean of 18.8.", "The remaining notes are on the crystal's structure and ground state.", "The crystal lies 17 meV per atom above another structure of this formula, one built by analogy with a form of Zr₄AgZn, in space group P4/mmm."]}, "run_times": {"this_property": ["r²SCAN single point with band energies, 2 runs (6 atoms, 360 k-points): 23 s (bands at 75 k-points) and 36 s (bands at 196 k-points) on 4 vCPUs (Intel Xeon).", "r²SCAN single point with band energies, 5 runs (6 atoms, 360 k-points): from 8 s to 25 s (both of those: bands at 320 k-points) on 16 vCPUs, summing to 84 s.", "BoltzTraP2, band interpolation and Boltzmann transport, 4 runs (6 atoms, 8 bands): from 4 s (75 irreducible k-points) to 12 s (1,183 irreducible k-points) on 4 vCPUs (AMD EPYC), summing to 25 s.", "Together these used 28 vCPU-minutes."]}}